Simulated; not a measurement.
{"formula": "LiCuO", "space_group": "I4/mmm", "property": "elastic stiffness", "method": {"name": "r²SCAN, from the stresses under strains of about 1% with the atoms relaxed, at 0 K", "program": "dft", "known_error": "In our tests of r²SCAN on semiconductors and insulators without moments, the bulk modulus was typically 6% from the measured one (167 crystals), and the shear modulus 4%, mostly too high (57)."}, "notes": ["The constants are the independent ones, in Voigt's notation, with x along a and y in the plane of a and b.", "The first three moduli are a polycrystal's, as Hill's means of Reuss's and Voigt's bounds, and they give the sound speeds and the Debye temperature. The hydrostatic bulk modulus is a single crystal's, in the limit of zero pressure. The minimum conductivity is Cahill's estimate of what vibrations alone would carry in the same solid fully disordered, at high temperature, and isn't the crystal's.", "An elastically stable crystal can still have unstable vibrations.", "The remaining notes are on the crystal's structure and ground state.", "r²SCAN puts Cu's and Ag's filled d levels too high, so such a compound's gap is typically 0.8 to 1.5 eV too narrow, and can close."], "structure": {"cell": {"a": 8.394, "c": 3.824}, "sites": [["Li", "8i", 0.3518, 0, 0], ["Cu", "8h", 0.3412, 0.3412, 0], ["O", "8j", 0.1904, 0.5, 0]], "relaxed_in": "r²SCAN", "starting_structure": "a measured one from the Crystallography Open Database"}, "values": {"bulk_modulus_GPa": 80.1, "shear_modulus_GPa": 35.7, "young_modulus_GPa": 93.2, "poisson_ratio": 0.31, "elastically_stable": true, "elastic_constants_GPa": {"C11": 142, "C12": 86.5, "C13": 44.1, "C33": 109, "C44": 25.3, "C66": 70.4}, "density_g_per_cm3": 4.26, "hydrostatic_bulk_modulus_GPa": 77.7, "bulk_modulus_bounds_GPa": [77.7, 82.4], "shear_modulus_bounds_GPa": [32.7, 38.7], "universal_anisotropy_index": 0.98, "bulk_over_shear_modulus": 2.24, "young_moduli_along_x_y_z_GPa": [85.8, 85.8, 91.8], "linear_compressibilities_along_x_y_z_per_TPa": [3.09, 3.09, 6.69], "longitudinal_sound_speed_km_per_s": 5.47, "transverse_sound_speed_km_per_s": 2.89, "mean_sound_speed_km_per_s": 3.23, "debye_temperature_K": 430, "minimum_lattice_thermal_conductivity_W_per_m_K": 1.2}, "ground_state": {"method": "r²SCAN", "program": "dft", "energy_above_hull_meV_per_atom": 0, "magnetic_order": "none"}, "run_times": {"this_property": ["r²SCAN relaxation in a fixed cell for the elastic constants, 4 runs (12 atoms, 160 k-points): from 8 s to 16 s (both of those: 4 steps) on 16 vCPUs (AMD EPYC), summing to 46 s.", "r²SCAN relaxation in a fixed cell for the elastic constants (12 atoms, 160 k-points, 1 step): 11 s on 4 vCPUs (AMD EPYC).", "Together these used 13 vCPU-minutes."]}}